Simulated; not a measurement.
{"film": "amorphous Sn–Zn oxide (Sn:Zn = 1:1)", "defect": "one added H", "series": "Added H atoms in amorphous Sn–Zn oxide (Sn:Zn = 1:1), from site to site", "method": "Plane-wave PAW DFT in our DFT code, at the one k-point (¼, ¼, ¼) and at the film's own fixed lattice. r²SCAN found the structures, with the middle of a smooth cutoff at 330 eV in the searches and then at 540 eV. HSE06, DD-PBE0 and HISS are single points at those structures, at 510 eV. DD-PBE0 has 1/ε∞ = 0.263 of exact exchange, by the film's calculated ε∞, and HISS is a double range-separated hybrid. An even number of electrons was relaxed without spin, and then tested for a lower magnetic state in r²SCAN, but in the hybrids only at saddles with a narrow gap. \"HSE06, relaxed\" is no single point, but has each structure converged again in HSE06. At each charge DFT relaxed starting structures about the site, and for a full shell that stayed there a learned potential proposed more. The lowest form at the site was taken, which needn't be the lowest in the cell. Where hops were searched, it then settled, step by step, into any lower minimum that it reaches with its electrons kept, either over less than 0.2 eV or, if that minimum is no hop away, by a way no higher than its lowest hop. Values are for the settled form unless they say otherwise. H was searched throughout one sphere, of radius 3.5 Å about an O, so its forms lie at different places. At +1 it's a hydroxyl. At −1 it was searched as H⁻ on metal, and separately as a hydroxyl beside two electrons that metals trap within 4.2 Å of the H, and a level takes the lower of those in each method unless it says otherwise. That second search mostly began by drawing two metals together as the O between them made way, or by making room for a lone pair on any Sn, Sb or Ge. It had no learned potential, hops or settling, so how fast its form arises is unknown, and charge 0 wasn't started from it. A formation energy has the Fermi level at the conduction edge, counts O from ½O₂ and H from ½H₂ at rest, and has Kumagai and Oba's correction for a charge's images. A level (q/q′) is the Fermi level at which those charges tie. Levels are counted from the same method's conduction edge in the perfect cell, with its atoms at rest, so a negative one is in the gap and a positive one in the band. That edge is at Γ, from a 2×2×2 mesh. Electrons that spread over more than a quarter of the atoms are the band's, and give no value. Atoms' shares and charges, lengths and harmonic wavenumbers are r²SCAN's. A free energy adds the ideal gas and three modes for each atom that comes or goes, and no other change in the film's vibrations or edges. To see whether the glass itself had relaxed, each full shell's form was undone, with any missing O put back in the best of up to 25 holes. A form one hop away wasn't, and may include such a gain. It's the end of one of the lowest few hops, and others may end lower. A metal counts as bonded to O and to H within 2.6 and 2.35 Å for Sn and 2.5 and 2.25 Å for Zn. A bond to O is broken or made if it passes that by 0.15 Å on both sides. Coordinates are in Å from the O, the vacant site, the H or the middle of two H.", "film's_making": "The film is modelled by 6 cubic and periodic cells of 155 atoms, with no surface and no hydrogen of their own. They're fully oxidised (Sn at +4, Zn at +2), so no cation dopes them, and they have no carriers. A learned potential cooled each from a melt, at 30 K/ps from 1,900 to 700 K, at no pressure. Its cations began mixed at random, and cells so small can't show whether they would separate. r²SCAN relaxed the cells to zero pressure, though a cube keeps a shear stress, mostly of 1 to 2 GPa, and aged them: it put a vacancy (neutral, and +2) or a proton at each O, or a hydride beside each metal atom, relaxed, undid that and relaxed again, and kept forms that were over 0.04 eV lower with no O–O or metal–metal bond. A wider search can still find lower ones. A sputtered or ALD film isn't made so, and its structure may differ.", "known_errors": "A random sample of defects was repeated, across some tens of amorphous oxides of In or Sn with various other cations. At the same structures, 34 r²SCAN levels differed in VASP by 0.03 eV, and 70 formation energies by 0.05 (root mean squares; 2 and 4% of the gap). From each method's conduction edge, 136 levels lay on average 0.53 eV higher in r²SCAN than in the RPA with G₀W₀'s edge, and 0.38 higher in HSE06 (20 and 14% of G₀W₀'s gap). DD-PBE0's and HISS's differed from the RPA's by 2 and 4% of it (root mean squares), though their gaps are 19 and 23% wider. None of those was a one-electron level, or that of a hydroxyl's own search. At 16 sites in ten oxides with other cations than In, Ga and Zn, about 50% more starts were added to r²SCAN's search for a hydroxyl at −1. Fourteen kept their energy within 0.05 eV. One came out 0.09 eV higher, and one 0.74 lower, which lowers its level by about a third of r²SCAN's gap. The following tests are of the same methods in amorphous In–Ga–Zn oxides. At 34 sites r²SCAN's search was repeated with twice the effort and another seed. Of their 60 forms, 49 kept their energy within 0.05 eV. Seven came out lower, by up to 0.4 eV (about 30% of r²SCAN's gap), and four higher, by up to 0.75. Forms in five compositions were relaxed again in cells eight times as large, in r²SCAN at the lower cutoff and with no new search. Some bare vacancies then gave their electrons to the band, and fell by 0.4 to 1.5 eV (30% of r²SCAN's gap or more), so the small cell can hold forms that a film wouldn't. They were all three neutral ones whose filled level lay within 0.3 eV of the conduction edge, three of 13 from there to 0.7, and seven of nine at +1 within 0.6, but none of 13 deeper forms. With electrons kept at the defect, 39 levels moved by 0.05 eV (root mean square; 4% of that gap), and 81 formation energies by 0.06, but 20 others, in which more than five atoms move over 0.5 Å, by 0.18 (15%). Those tests were made before the hydroxyl was searched at −1. With about twice the starts its energy stayed within 0.05 eV at 17 of 24 sites, fell at six, by up to 0.3 eV (about 25% of r²SCAN's gap), and rose at one, by 0.4. A site then also starts from the whole cell's other minima, which lowered about one in eight, by a median of 0.3 eV and up to 1.2. Others may be missed by as much. In cells eight times as large, 20 forms with two electrons trapped beside one H were relaxed again too. Five of the nine whose filled level lay over r²SCAN's conduction edge or within 0.3 eV of it gave them to the band, but none of 11 deeper ones. With their electrons kept, their levels moved by 0.05 eV (root mean square; 3% of r²SCAN's gap). With the hydroxyl, 13 r²SCAN levels differed in VASP by 0.02 eV (2% of the gap), and 11 lay on average 0.57 eV over the RPA's, HSE06's 0.36 over, DD-PBE0's 0.04 under and HISS's 0.06 over (19, 12, 1 and 2% of G₀W₀'s gap). The correction for images puts its whole charge at the H, which by a model of two point charges lowers its level by about 0.02 eV.", "lab_check": "Nothing that this method gives for defects in this film has been checked against measurements. Against six measured amorphous oxides with Sn or Mg, HSE06's gaps were on average 31% too narrow, and HISS's and DD-PBE0's 12 and 15% off (root mean squares). What follows is of the same method in oxides of In, Ga and Zn alone. We found no measured thermodynamic level or formation energy of this defect in an amorphous film, so those and their trends with composition are unchecked. r²SCAN and HSE06 make H a shallow donor in crystalline ZnO, In₂O₃ and β-Ga₂O₃, as H or muonium is observed to be, while DD-PBE0 and HISS put its (+1/−1) level 0.3 eV under β-Ga₂O₃'s conduction edge. In dense amorphous InGaZnO₄ each method makes the lowest H⁺ stabler than the lowest H⁻ up to the conduction edge, in all eight cells, and in HSE06 no neutral atom was stable at any of 58 sites, as measured carriers and muons imply. A hydroxyl beside two trapped electrons, which was searched after that check, is stabler than the cell's lowest H⁺ at the edge in one of them in DD-PBE0 and HISS, and in none in r²SCAN or HSE06. With no bar set, H⁻'s filled level there (at the 50 or so sites where it stood out from the valence band) was on average 27% shallower in HSE06 than a measured state that grows with H but may be OH's, and 3 to 6% deeper in HISS and DD-PBE0. Five of hydrogen's harmonic wavenumbers in crystalline ZnO and In₂O₃ were 5.3% from measured ones in r²SCAN (root mean square, with the stretches' anharmonicity taken out), which just misses our bar of 5%. HSE06's gap of amorphous InGaZnO₄ is 21% under measured ones, and DD-PBE0's and HISS's are 8 to 9% over.", "cell": {"atoms": "Sn31 Zn31 O93", "side_Å": 12.42, "film's_density_g/cm³": 6.2}, "site": "cell 4, site 140, an O that was chosen at random, apart from its cell's others", "cell's_gap_eV": {"r²SCAN": 1.23, "HSE06": 2.33, "DD-PBE0": 3.16, "HISS": 3.25, "HSE06, relaxed": 2.43}, "calculated_static_permittivity_in_the_correction": 13.5, "charges": [{"charge": "+1", "starting_structures": "64, of which 21 went to another place or bonding", "hydrogen_is": "a hydroxyl", "hydrogen": [{"nearest_O_Å": 1.012, "next_O_Å": 1.62, "between_those_O_Å": 2.61, "nearest_O's_metals": "Sn at 1.99 Å (5 O), Sn at 2.20 Å (6 O)", "Bader_charge_e": 0.64}], "from_the_chosen_site_Å": 1.77, "film's_change": {"furthest_move": "O by 0.79 Å", "move_over_0.5_Å": "1 O", "bonds_broken": "1 Zn–O"}, "atoms_within_3.5_Å_xyz": "H 0.00 0.00 0.00; O 0.44 0.79 -0.45; O -0.34 -1.25 0.97; Sn 0.36 0.49 -2.42; O -2.28 0.53 -1.01; O -1.44 1.46 1.52; Zn 1.48 -2.04 0.65; Sn 0.23 2.42 1.01; O 0.79 0.91 2.47; Sn -0.89 -0.28 2.71; O 1.53 -1.20 -2.17; Zn -1.59 -2.54 0.39; O 3.14 -0.90 0.06; O 2.26 2.23 0.76; Sn 2.71 0.51 1.82; O -0.89 -0.92 -3.15; O -0.59 -3.22 -1.20", "H's_wavenumbers_cm⁻¹": [2811, 1323, 858], "formation_energy_eV": {"r²SCAN": -0.91, "HSE06": -0.79, "DD-PBE0": -0.44, "HISS": -0.51, "HSE06, relaxed": -0.74}, "of_which_the_images'_correction_in_r²SCAN_eV": 0.12}, {"charge": "0", "searched_without": "any start from the hydroxyl beside trapped electrons, which with one electron may be a form too, and the lowest", "starting_structures": "2, of which 2 gave electrons to the conduction band", "no_form": "r²SCAN found none here, and the hybrids weren't tried."}, {"charge": "−1", "starting_structures": "45, of which 4 went to another place or bonding and 18 gave electrons to the conduction band", "hydrogen_is": "H on metal", "hydrogen": [{"nearest_O_Å": 2.253, "its_metals": "Sn at 1.73 Å (4 O), Zn at 2.09 Å (4 O)", "Bader_charge_e": -0.35}], "from_the_chosen_site_Å": 3.68, "film's_change": {"furthest_move": "O by 1.40 Å", "move_over_0.5_Å": "4 O and 1 Zn", "bonds_broken": "2 Sn–O and 2 Zn–O", "bonds_made": "1 Sn–O and 2 Zn–O"}, "atoms_within_3.5_Å_xyz": "H 0.00 0.00 0.00; Sn -1.38 0.40 0.96; Zn 0.55 -2.01 -0.12; O -0.84 -1.56 -1.39; O 1.18 2.03 0.14; Zn 2.22 0.82 -0.84; O 0.58 -1.83 1.83; O -0.34 0.88 2.59; O -1.70 2.23 -0.01; O -1.97 -1.59 1.27; Zn -1.14 2.13 -1.96; Sn 1.41 1.97 2.10; O 2.61 0.31 2.12; Zn -2.53 -2.21 -0.59; O 2.00 -2.37 -1.47", "H's_wavenumbers_cm⁻¹": [1694, 871, 602], "highest_filled_Kohn–Sham_level_with_over_8%_on_H,_where_near_or_over_the_valence_edge_eV": {"HSE06": -2.06, "DD-PBE0": -2.87, "HISS": -2.93, "HSE06, relaxed": -2.1}, "formation_energy_eV": {"r²SCAN": 1.74, "HSE06": 1.5, "DD-PBE0": 1.14, "HISS": 1.07, "HSE06, relaxed": 1.45}, "of_which_the_images'_correction_in_r²SCAN_eV": 0.09, "a_lower_form_one_hop_away": {"hop": "from H on metal to a hydroxyl", "barrier_in_r²SCAN_eV": 0.83, "formation_energy_eV": {"r²SCAN": 1.36, "HSE06": 1.16, "DD-PBE0": 0.83, "HISS": 1.0, "HSE06, relaxed": 1.07}}, "to_add_for_a_free_energy_eV": {"for its H, against 0.05 bar of H₂": {"100 °C": 0.31}}}, {"charge": "−1", "starting_structures": "123, of which 74 gave electrons to the conduction band, 8 went to another place or bonding and 2 trapped their charge elsewhere in the film. The structure given was relaxed from a minimum of another search in this cell", "hydrogen_is": "a hydroxyl", "hydrogen": [{"nearest_O_Å": 0.971, "next_O_Å": 2.23, "between_those_O_Å": 2.99, "nearest_O's_metals": "Sn at 2.14 Å (5 O), Sn at 2.15 Å (6 O)", "Bader_charge_e": 0.61}], "from_the_chosen_site_Å": 2.78, "film's_change": {"furthest_move": "O by 1.10 Å", "move_over_0.5_Å": "3 O, 1 Zn and 2 Sn", "bonds_broken": "2 Sn–O and 3 Zn–O", "bonds_made": "3 Sn–O and 1 Zn–O"}, "atoms_within_3.5_Å_xyz": "H 0.00 0.00 0.00; O 0.88 0.10 -0.39; O -1.76 -1.29 -0.42; Zn -2.02 0.20 -1.73; Sn 1.65 -1.41 -1.70; Sn 2.26 1.60 0.31; O -2.09 0.06 1.92; O 1.47 -2.52 0.47; Zn 1.98 -1.33 1.93; Sn -0.76 -2.97 0.16; O -1.51 2.67 0.16; O 0.75 2.48 1.67; O -0.92 1.54 -2.53; O 0.03 -2.61 -1.69; O 2.64 0.44 1.88; O -0.82 -2.59 2.06; O 1.92 2.57 -1.37", "H's_wavenumbers_cm⁻¹": [3650, 881, 526], "trapped_electrons'_Kohn–Sham_level_eV": {"r²SCAN": -0.75, "HSE06": -1.57, "DD-PBE0": -2.35, "HISS": -2.31, "HSE06, relaxed": -1.68}, "formation_energy_eV": {"r²SCAN": 0.64, "HSE06": 0.38, "DD-PBE0": 0.01, "HISS": -0.1, "HSE06, relaxed": 0.33}, "of_which_the_images'_correction_in_r²SCAN_eV": 0.1, "relaxed_at_+1,_in_r²SCAN_at_the_lower_cutoff": {"over_the_form_given_at_+1_eV": 0.34, "film's_furthest_atom_from_its_first_place_Å": 1.08}}], "level_(+1/−1)_from_the_conduction_edge_eV": {"r²SCAN": 0.78, "HSE06": 0.58, "DD-PBE0": 0.23, "HISS": 0.2, "HSE06, relaxed": 0.53}, "that_level_with_each_form_at_−1_eV": {"searched as H⁻ on metal": {"r²SCAN": 1.33, "HSE06": 1.15, "DD-PBE0": 0.79, "HISS": 0.79, "HSE06, relaxed": 1.09}, "searched as a hydroxyl beside two trapped electrons": {"r²SCAN": 0.78, "HSE06": 0.58, "DD-PBE0": 0.23, "HISS": 0.2, "HSE06, relaxed": 0.53}}, "that_level_with_the_lower_forms_one_hop_away_eV": {"r²SCAN": 0.78, "HSE06": 0.58, "DD-PBE0": 0.23, "HISS": 0.2, "HSE06, relaxed": 0.53}, "stable_charge_at_the_conduction_edge,_before_any_hop": {"r²SCAN": "+1", "HSE06": "+1", "DD-PBE0": "+1", "HISS": "+1", "HSE06, relaxed": "+1"}, "those_methods_agree_on_it": true, "notes": ["In the first form at −1, it settled outside the places or the bonding that were searched, and the values are for where it went.", "In the first form at −1, r²SCAN's search found a way under 0.2 eV high on which it gives electrons to the conduction band."], "note_on_the_runs": "A run of rough relaxations has up to four, with the time of all and the steps of the longest.", "run_times": ["rough r²SCAN relaxations of a search, in our DFT code, 70 runs (155 to 156 atoms): 71 to 1,988 s each on 4 vCPUs (AMD EPYC, Intel Xeon).", "relaxations with a learned potential, and not DFT, 2 runs (156 atoms): 6 to 7 s each on one shared H100.", "r²SCAN relaxation and single point, in our DFT code, 4 runs (155 to 156 atoms): 155 to 445 s each on 8 vCPUs (AMD EPYC, Intel Xeon).", "single points in HSE06, DD-PBE0, HISS, with the search for lower states, in our DFT code, 4 runs (155 to 156 atoms): 36 to 48 s each on one H100.", "HSE06 relaxation and single point, in our DFT code, 4 runs (155 to 156 atoms): 20 to 32 s each on one H100.", "r²SCAN force constants by finite differences, in our DFT code, 3 runs (156 atoms): 247 to 390 s each on 8 vCPUs (AMD EPYC, Intel Xeon).", "the molecule H₂ in each method, in our DFT code (2 atoms): 148 s on 8 vCPUs (AMD EPYC).", "single points in r²SCAN, HSE06, DD-PBE0, HISS, with the search for lower states, in our DFT code (155 atoms): 147 s on one H100.", "single points in HSE06, with the search for lower states, in our DFT code (155 atoms): 39 s on one H100."]}